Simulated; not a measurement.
{"formula": "MoMnAs2", "space_group": "Pmn2_1", "property": "Bader charges", "method": {"name": "r²SCAN, with Bader's analysis of the density", "program": "our DFT code", "known_error": "In our tests on over 100 crystals, our DFT code's and VASP's mean charges of an element differed by 0.01 e in the median, and by about 0.3 e at most, in perchlorates, where our DFT code's match a calculation with all the electrons."}, "notes": ["A Bader charge is not an oxidation state: in a salt it's usually smaller, and in an alloy it also counts how the atoms share the space.", "Our own script averages the atoms' charges, and gives any maximum of the density on a bond between two like atoms of a non-metal or metalloid to those atoms.", "Electrons between the atoms, as in an electride, count as an atom's unless the density has a maximum there.", "The remaining notes are on the crystal's structure and ground state.", "r²SCAN can give a metal moments that are too large, or that the real one lacks, and can choose the wrong order."], "structure": {"cell": {"a": 3.41, "b": 5.903, "c": 6.403}, "sites": [["Mo", "2a", 0, 0.2467, 0], ["Mn", "2a", 0, 0.7465, 0.1139], ["As", "2a", 0, 0.0524, 0.3806], ["As", "2a", 0, 0.5506, 0.733]], "relaxed_in": "r²SCAN", "starting_structure": "a calculated one from the Materials Project"}, "values": {"mean_charges_e": {"Mo": 0.68, "Mn": 0.8, "As": -0.74}, "mean_basin_volumes_Å3": {"Mo": 15.1, "Mn": 11.1, "As": 19.1}}, "ground_state": {"method": "r²SCAN", "program": "our DFT code", "energy_above_hull_meV_per_atom": 34, "magnetic_order": "ferromagnetic"}, "run_times": {"this_property": ["Our DFT code, r²SCAN single point with Bader charges (8 atoms, 672 k-points, spin-polarised): 50 s on 16 vCPUs (AMD EPYC)."]}}